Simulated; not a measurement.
{"formula": "PdRh2Se4", "space_group": "Fd-3m", "property": "band gap", "method": {"name": "HSE06, without phonons or spin–orbit coupling", "program": "dft", "known_error": "In our tests HSE06 closed several narrow gaps, of up to 0.3 eV, and an optical one of 0.75 eV. A zero can also be false where the real crystal has a lower symmetry."}, "notes": ["The calculation keeps the crystal's symmetry, so it could miss a gap that needs orbitals or charges to order, or atoms to pair."], "structure": {"origin_choice": 2, "cell": {"a": 10.4}, "sites": [["Pd", "8a", 0.125, 0.125, 0.125], ["Rh", "16d", 0.5, 0.5, 0.5], ["Se", "32e", 0.2614, 0.2614, 0.2614]], "relaxed_in": "r²SCAN", "starting_structure": "a calculated one, made by putting other elements into a structure from the Materials Project or the Crystallography Open Database and relaxing it with the learned potential PET-OMat"}, "values": {"band_gap_eV": 0.0}, "ground_state": {"method": "r²SCAN", "program": "dft", "energy_above_hull_meV_per_atom": 2, "band_gap_eV": 0.0, "magnetic_order": "none"}, "run_times": {"this_property": ["HSE06 single point with band energies (14 atoms, 4×4×4 k-mesh, bands at 3 k-points): 29 s on 16 vCPUs (AMD EPYC 9R45).", "HSE06 single point (14 atoms, 4×4×4 k-mesh): 33 s on 16 vCPUs (AMD EPYC).", "Together these used 17 vCPU-minutes."]}}